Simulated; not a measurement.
{"formula": "PrRh2Ge2", "space_group": "I4/mmm", "property": "orbital make-up of the electronic states", "method": {"name": "r²SCAN, with Löwdin's projections of the states", "program": "our DFT code", "known_error": "In our tests on 61 crystals, our DFT code and VASP agreed within 0.05 eV on a centre and 1 point on a share nine times in ten, but another choice of orbitals often changes a share by 10 to 60% of itself, and typically moves a centre by 0.1 eV, or by 0.3 for an early metal's d and 0.7 for a metal's p."}, "notes": ["Our DFT code projects the states on free atoms' orbitals, made orthogonal by Löwdin's method, and our own script averages over energy, so counts and shares are approximate.", "A shell's centre is the mean energy of the middle 80% of its filled states, over all its element's atoms, and its marks are the means around their 10% and 90% points. Its count includes its share of the bonds, so a formally empty shell has one too.", "Energies are from the Fermi level, and states are counted down to −12 eV, or −17 for Pr 5d, Ge 4s and Ge 4p. A shell may have gaps between its marks, so its centre is a mean and needn't be a level. Weight in a distant band can pull a mark far out, and the centre too.", "Densities of states are of both spins, and are converged to about 5%, except beside narrow peaks and in dips. Those at the Fermi level are averaged over about 0.1 eV, so beside a steep edge they take in its tail.", "The rest of the states lies in shells that aren't named, such as most elements' outer s, or in no orbital, as between the atoms. Most metals' empty p shells aren't projected on, so their neighbours' counts and shares take in part of that weight.", "The d shell of Pr is wide enough to take in part of the neighbours' states, so its weight in the filled states and at the Fermi level can be too high.", "The remaining notes are on the crystal's structure and ground state.", "Pr is calculated as trivalent, with its 4f electrons held in the core, so their moment and levels are left out. Its PAW file is pslibrary's, regenerated with an added f projector that was set by agreement with VASP."], "caution": "The crystal's structure or ground state is in some doubt; see the notes after the results.", "structure": {"cell": {"a": 4.165, "c": 10.539}, "sites": [["Pr", "2a", 0, 0, 0], ["Rh", "4d", 0, 0.5, 0.25], ["Ge", "4e", 0, 0, 0.3739]], "relaxed_in": "r²SCAN", "starting_structure": "a measured one from the Crystallography Open Database"}, "values": {"filled_shells": {"Pr 5d": {"electrons_per_atom": 2.2, "centre_eV": -2.75, "lower_mark_eV": -7.8, "upper_mark_eV": -0.3}, "Rh 4d": {"electrons_per_atom": 8.3, "centre_eV": -3.08, "lower_mark_eV": -5.1, "upper_mark_eV": -1.5}, "Ge 4s": {"electrons_per_atom": 1.3, "centre_eV": -9.51, "lower_mark_eV": -10.7, "upper_mark_eV": -5.0}, "Ge 4p": {"electrons_per_atom": 2.8, "centre_eV": -3.73, "lower_mark_eV": -6.0, "upper_mark_eV": -1.1}}, "states_at_the_fermi_level_per_eV_per_atom": 0.54, "mean_states_per_eV_per_atom_in_ranges_from_the_fermi_level": {"−1.5 to 0 eV": 0.46, "−0.3 to 0 eV": 0.4, "0 to 0.3 eV": 0.55, "0 to 1.5 eV": 0.54}, "shares_at_the_fermi_level_percent": {"Rh 4d": 41, "Pr 5d": 31, "Ge 4p": 21, "Ge 4s": 2, "the rest": 5}, "states_at_the_fermi_level_per_eV_per_atom_of_its_element": {"Pr 5d": 0.83, "Rh 4d": 0.56, "Ge 4s": 0.027, "Ge 4p": 0.29}}, "ground_state": {"method": "r²SCAN", "program": "our DFT code", "energy_above_hull_meV_per_atom": 0, "magnetic_order_without_4f_moments": "none"}, "notes_on_the_results": {"notes": ["Within 1.5 eV of the Fermi level the density of states, per eV and atom and averaged over about 0.1 eV, is highest (0.93) at +0.55 eV. It stays above half of that from −0.08 to +0.88 eV. Within 1.5 eV of the Fermi level it is lowest (0.28) at the upper end of that range.", "The remaining notes are on the crystal's structure and ground state.", "Learned potentials relaxed some other structures of this formula and put them higher, and DFT didn't calculate them, so one may still be lower."]}, "run_times": {"this_property": ["Our DFT code, r²SCAN single point with density of states (5 atoms, 9×9×9 k-mesh, 17×17×17 k-mesh for the density of states): 35 s on 4 vCPUs (AMD EPYC)."]}}